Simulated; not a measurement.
{"formula": "CaRuO3", "space_group": "Pnma", "property": "phonon spectrum", "method": {"name": "harmonic phonons by finite displacements in r²SCAN", "program": "The DFT code for the forces and phonopy 4.13 for the interpolation, with our own scripts for the force constants and sums", "known_error": "In our tests on crystals that r²SCAN makes magnetic metals, the highest optical frequency at Γ, without any longitudinal shift, was typically 4% from the measured one and at worst 19% (12 crystals), but it gave a stable ferromagnet (hcp Co) a large imaginary mode in two programs."}, "notes": ["The force constants are from frozen waves at 8 distinct wavevectors, on a superlattice that is at least 10 Å across.", "The electrons are smeared by 0.15 eV, which weakens any anomaly that comes from the Fermi surface.", "The sums over the modes are given whether or not the crystal survives to each temperature, and leave out anharmonicity, thermal expansion, the electrons' part and the spins' part.", "The k-points can move a metal's low modes far: in our tests a denser mesh raised one by half in one metal, and made a large imaginary one real in another.", "The spectrum is that of this magnetic state, and weak moments that the real metal lacks could hide an instability.", "An instability that the Fermi surface causes between the calculated wavevectors could be missed, as could a weak one to a uniform strain.", "The Debye temperature is that of a Debye spectrum with the same mean frequency, and can lie far from the usual one, which rests on the sound waves.", "The dispersion's lines are in the reciprocal axes of the conventional cell, and run from Γ up to the wave that doubles the primitive cell. A point with * is interpolated, which is least sure for the lowest branches, and can make a real mode imaginary.", "Wavevectors q are in the reciprocal axes of the conventional cell.", "The remaining notes are on the crystal's structure and ground state.", "Without a U, r²SCAN can turn an insulating oxide or halide with moments into a metal.", "r²SCAN can give a metal moments that are too large, or that the real one lacks, and can choose the wrong order."], "caution": "Some of these results are doubtful; see the notes after them.", "values": {"has_imaginary_modes": false, "highest_frequency_cm-1": 616, "optical_frequencies_at_gamma_cm-1": [113, 144, 156, 164, 169, 172, 175, 184, 185, 187, 190, 201, 209, 220, 228, 230, 232, 252, 253, 256, 275, 275, 277, 285, 286, 288, 288, 293, 319, 320, 330, 330, 342, 371, 371, 381, 381, 400, 408, 411, 419, 431, 436, 443, 477, 481, 521, 522, 525, 537, 541, 546, 549, 551, 551, 583, 616], "frequencies_at_zone_boundary_cm-1": {"q = (0, 1/2, 0)": [73, 73, 85, 85, 151, 151, 160, 160, 177, 177, 192, 192, 194, 194, 198, 198, 216, 216, 235, 235, 242, 242, 249, 249, 270, 270, 283, 283, 310, 310, 315, 315, 315, 315, 354, 354, 357, 357, 387, 387, 388, 388, 417, 417, 434, 434, 438, 438, 507, 507, 522, 522, 531, 531, 541, 541, 577, 577, 586, 586], "q = (0, 0, 1/2)": [102, 102, 117, 117, 135, 135, 154, 154, 163, 163, 177, 177, 207, 207, 210, 210, 221, 221, 243, 243, 243, 243, 252, 252, 271, 271, 279, 279, 300, 300, 307, 307, 341, 341, 346, 346, 360, 360, 389, 389, 396, 396, 416, 416, 446, 446, 459, 459, 541, 541, 545, 545, 553, 553, 561, 561, 578, 578, 582, 582], "q = (1/2, 0, 1/2)": [107, 107, 124, 124, 150, 150, 160, 160, 163, 163, 165, 165, 185, 185, 194, 194, 197, 197, 227, 227, 231, 231, 239, 239, 263, 263, 293, 293, 309, 309, 332, 332, 334, 334, 363, 363, 368, 368, 370, 370, 413, 413, 432, 432, 449, 449, 481, 481, 517, 517, 535, 535, 544, 544, 548, 548, 553, 553, 593, 593], "q = (1/2, 0, 0)": [113, 113, 113, 113, 140, 140, 154, 154, 158, 158, 177, 177, 199, 199, 209, 209, 210, 210, 243, 243, 250, 250, 264, 264, 266, 266, 278, 278, 304, 304, 314, 314, 338, 338, 341, 341, 354, 354, 394, 394, 414, 414, 420, 420, 428, 428, 453, 453, 524, 524, 533, 533, 549, 549, 551, 551, 580, 580, 581, 581], "q = (0, 1/2, 1/2)": [113, 113, 128, 128, 138, 138, 154, 154, 162, 162, 162, 162, 222, 222, 228, 228, 231, 231, 234, 234, 253, 253, 253, 253, 261, 261, 275, 275, 302, 302, 307, 307, 343, 343, 347, 347, 389, 389, 391, 391, 403, 403, 407, 407, 436, 436, 443, 443, 553, 553, 562, 562, 566, 566, 571, 571, 579, 579, 585, 585], "q = (1/2, 1/2, 0)": [118, 118, 118, 118, 136, 136, 136, 136, 174, 174, 174, 174, 222, 222, 222, 222, 237, 237, 237, 237, 243, 243, 243, 243, 272, 272, 272, 272, 314, 314, 314, 314, 342, 342, 342, 342, 385, 385, 385, 385, 404, 404, 404, 404, 441, 441, 441, 441, 544, 544, 544, 544, 566, 566, 566, 566, 582, 582, 582, 582], "q = (1/2, 1/2, 1/2)": [123, 123, 123, 123, 142, 142, 142, 142, 160, 160, 160, 160, 192, 192, 192, 192, 218, 218, 218, 218, 244, 244, 244, 244, 278, 278, 278, 278, 322, 322, 322, 322, 338, 338, 338, 338, 372, 372, 372, 372, 413, 413, 413, 413, 458, 458, 458, 458, 525, 525, 525, 525, 552, 552, 552, 552, 574, 574, 574, 574]}, "dispersion_cm-1": {"(ζ, 0, 0)": {"ζ = 0": [0, 0, 0, 113, 144, 156, 164, 169, 172, 175, 184, 185, 187, 190, 201, 209, 220, 228, 230, 232, 253, 253, 256, 275, 275, 277, 285, 286, 288, 288, 293, 319, 320, 329, 330, 342, 371, 371, 381, 381, 400, 408, 411, 419, 431, 436, 443, 477, 481, 521, 522, 525, 537, 541, 546, 549, 551, 551, 583, 616], "ζ = 1/4*": [60, 68, 109, 128, 140, 142, 150, 156, 161, 170, 179, 186, 192, 192, 200, 203, 214, 224, 238, 246, 246, 248, 251, 268, 275, 277, 289, 292, 295, 296, 309, 313, 321, 333, 338, 343, 351, 372, 384, 393, 404, 405, 413, 420, 430, 435, 446, 469, 494, 527, 529, 539, 542, 547, 547, 549, 555, 568, 580, 603], "ζ = 1/2": [113, 113, 113, 113, 140, 140, 154, 154, 158, 158, 177, 177, 199, 199, 209, 209, 210, 210, 243, 243, 250, 250, 264, 264, 266, 266, 278, 278, 304, 304, 314, 314, 338, 338, 341, 341, 354, 354, 394, 394, 414, 414, 420, 420, 428, 428, 453, 453, 524, 524, 533, 533, 549, 549, 551, 551, 580, 580, 581, 581]}, "(0, ζ, 0)": {"ζ = 0": [0, 0, 0, 113, 144, 156, 164, 169, 172, 175, 184, 185, 187, 190, 201, 209, 220, 228, 230, 232, 253, 253, 256, 275, 275, 277, 285, 286, 288, 288, 293, 319, 320, 329, 330, 342, 371, 371, 381, 381, 400, 408, 411, 419, 431, 436, 443, 477, 481, 521, 522, 525, 537, 541, 546, 549, 551, 551, 583, 616], "ζ = 1/4*": [38, 44, 86, 102, 122, 156, 167, 170, 172, 184, 185, 186, 195, 199, 201, 204, 208, 220, 222, 234, 246, 246, 263, 264, 267, 274, 282, 290, 295, 300, 304, 315, 318, 326, 339, 347, 362, 367, 382, 388, 399, 404, 416, 416, 418, 429, 440, 469, 494, 512, 522, 523, 531, 538, 545, 548, 553, 566, 587, 605], "ζ = 1/2": [73, 73, 85, 85, 151, 151, 160, 160, 177, 177, 192, 192, 194, 194, 198, 198, 216, 216, 235, 235, 242, 242, 249, 249, 270, 270, 283, 283, 310, 310, 315, 315, 315, 315, 354, 354, 357, 357, 387, 387, 388, 388, 417, 417, 434, 434, 438, 438, 507, 507, 522, 522, 531, 531, 541, 541, 577, 577, 586, 586]}, "(0, 0, ζ)": {"ζ = 0": [0, 0, 0, 113, 144, 156, 164, 169, 172, 175, 184, 185, 187, 190, 201, 209, 220, 228, 230, 232, 253, 253, 256, 275, 275, 277, 285, 286, 288, 288, 293, 319, 320, 329, 330, 342, 371, 371, 381, 381, 400, 408, 411, 419, 431, 436, 443, 477, 481, 521, 522, 525, 537, 541, 546, 549, 551, 551, 583, 616], "ζ = 1/4*": [53, 71, 101, 132, 138, 145, 147, 154, 164, 172, 172, 188, 189, 192, 201, 210, 228, 229, 232, 235, 252, 252, 254, 261, 274, 277, 285, 287, 294, 300, 301, 314, 322, 329, 342, 344, 358, 374, 379, 384, 406, 407, 410, 421, 422, 434, 460, 473, 506, 531, 533, 544, 544, 548, 555, 555, 557, 563, 581, 605], "ζ = 1/2": [102, 102, 117, 117, 135, 135, 154, 154, 163, 163, 177, 177, 207, 207, 210, 210, 221, 221, 243, 243, 243, 243, 252, 252, 271, 271, 279, 279, 300, 300, 307, 307, 341, 341, 346, 346, 360, 360, 389, 389, 396, 396, 416, 416, 446, 446, 459, 459, 541, 541, 545, 545, 553, 553, 561, 561, 578, 578, 582, 582]}}, "density_of_states": {"bin_width_cm-1": 40, "percent_of_modes": [0, 1, 4, 9, 10, 11, 10, 9, 8, 7, 8, 5, 1, 12, 7, 0]}, "mean_frequency_cm-1": 328, "mean_frequency_by_element_cm-1": {"Ca": 211, "Ru": 240, "O": 397}, "debye_temperature_of_the_mean_frequency_K": 630, "widest_gap_cm-1": 0, "zero_point_energy_meV_per_atom": 61.0, "vibrational_free_energy_meV_per_atom": {"50 K": 61, "100 K": 60, "200 K": 52, "298 K": 36, "600 K": -50, "1000 K": -221}, "vibrational_entropy_J_per_K_mol_atoms": {"50 K": 0.7, "100 K": 3.7, "200 K": 11.9, "298 K": 19.1, "600 K": 34.5, "1000 K": 46.8}, "isochoric_heat_capacity_J_per_K_mol_atoms": {"50 K": 2.0, "100 K": 7.6, "200 K": 16.0, "298 K": 19.9, "600 K": 23.5, "1000 K": 24.4}, "isochoric_specific_heat_at_298_K_J_per_g_K": 0.527, "mean_on_site_force_constant_N_per_m": {"Ca": 119, "Ru": 412, "O": 165}, "rms_displacement_along_one_axis_at_298_K_Å": {"Ca": 0.08, "Ru": 0.051, "O": 0.078}, "rms_displacement_along_one_axis_at_0_K_Å": {"Ca": 0.048, "Ru": 0.029, "O": 0.056}, "rms_displacement_by_axis_at_298_K_Å": {"Ca": {"a": 0.076, "b": 0.083, "c": 0.081}, "Ru": {"a": 0.051, "b": 0.051, "c": 0.053}, "O": {"a": 0.078, "b": 0.079, "c": 0.078}}}, "measured": ["Measured: Debye temperature 370 K (calorimetric, from low-temperature T^3 term, 3 to 10 K).", "Measured: Debye temperature 370 K (orthorhombic distorted perovskite, ceramic, calorimetric, from T^3 term, 3-10 K, thermal-relaxation calorimetry)."], "structure": {"cell": {"a": 5.548, "b": 7.655, "c": 5.338}, "sites": [["Ca", "4c", 0.0599, 0.25, 0.4836], ["Ru", "4a", 0, 0, 0], ["O", "4c", 0.4735, 0.25, 0.5963], ["O", "8d", 0.2024, 0.5482, 0.6976]], "relaxed_in": "r²SCAN", "starting_structure": "a measured one from the Crystallography Open Database"}, "ground_state": {"method": "r²SCAN", "program": "dft", "energy_above_hull_meV_per_atom": 0, "magnetic_order": "ferromagnetic"}, "notes_on_the_results": {"notes": ["The zone's boundary is listed only where a wave doubles the cell. The softest mode there has 52% of its kinetic energy on Ru, 26% on O and 22% on Ca, and moves the atoms mostly along c.", "The spectrum has no gap wider than 6 cm⁻¹.", "It's calculated as a metal, without LO–TO splitting, so if the real crystal has a gap, the top of each band of modes may be too low.", "The forces are those of its calculated ferromagnetic order at 0 K.", "The remaining notes are on the crystal's structure and ground state.", "The ground state leaves out spin–orbit coupling, which is strong on Ru, and can change or remove the moments, and with them the order and any gap."]}, "run_times": {"this_property": ["r²SCAN single point, 81 runs (spin-polarised): from 38 s (20 atoms, 192 k-points) to 7.5 min (40 atoms, 96 k-points) on 16 vCPUs, summing to 5.1 h.", "phonopy, phonon spectrum and thermal properties from given force constants (20 atoms): 2 s on 4 vCPUs (AMD EPYC).", "phonopy, phonon density of states from given force constants (20 atoms): 2 s on 4 vCPUs (AMD EPYC).", "phonopy, phonon dispersion from given force constants (20 atoms): 1 s on 4 vCPUs (AMD EPYC).", "Together these used 82 vCPU-hours."]}}